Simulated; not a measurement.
{"material": "amorphous SiO₂/largely crystalline HfO₂ with an oxide layer of 75% Tl and 25% La", "family": "dipole layers between amorphous silica and largely crystalline hafnia", "design": {"dopant": "Tl", "codopant": "La", "share": 25}, "added_cations_1e14_per_cm2": {"La": 1.81, "Tl": 5.44}, "method": "Learned potentials made this structure. NEP89 quenched the two films, and PET-MAD relaxed them, and then, with every mass set to 25 u, melted the middle of the stack at 5000 K, held it at 3200 K for 4.5 ps, cooled it to 1400 K in 9 ps and then to 100 K, and relaxed it. r²SCAN at 500 eV (PAW, Γ point, dipole correction) then relaxed it for up to 12 steps, towards 0.12 eV/Å. Atoms tagged 0 stayed where the potentials put them, and those tagged 2 moved as one body. The undoped stacks' and crystalline oxides' values were calculated beforehand in the DFT code, with the same PAW files. A threshold shift is the vacuum step of a blank, which is the same stack with a layer of HfO₂, less this stack's.", "check_against_measurements": "This method missed its check: for six elements, differences between mean shifts were 0.32 V off, where 0.25 was allowed and predicting no change gives 0.44. That supports a large change's direction, and not its size. The other quantities are unchecked. No measured shift was compared for Tl.", "limits": "There is no silicon channel, gate metal or fixed charge, and the layer was put at the interface by hand. The potentials have no explicit long-range electrostatics. PET-MAD's energies favour large dipoles more than r²SCAN's do, so it probably exaggerates differences between layers. The slab's free faces can set its gap. The melt's height is fixed by an assumed volume for each oxide, which the added thickness mostly repeats.", "note": "This is one small glass. Its step scatters from glass to glass by 0.6 to 1.2 V, depending on the layer, so only the mean of many is a prediction. A state's shares are as the DFT code divides it among the atoms, and another division would give other shares.", "zero_of_the_shifts": "The blank only adds HfO₂ to HfO₂, which should shift nothing, yet its vacuum step lies 0.26 ± 0.05 V from that of the stack with no layer, for an unknown cause. So the zero of these shifts is unsure by about that much, and those from the blank were mostly more negative than the measured ones.", "threshold_shift_of_all_cells_V": {"mean": -1.09, "standard_error": 0.087, "cells": 125, "mean_from_the_stack_with_no_layer": -0.82}, "r2SCAN": {"vacuum_step_hafnia_less_silica_eV": -0.137, "slab_gap_eV": 2.969, "highest_filled_state_shares": {"O": 0.61, "Si": 0.01, "Hf": 0.01, "Tl": 0.35, "La": 0.02}, "lowest_empty_state_shares": {"O": 0.33, "Si": 0.03, "Hf": 0.03, "Tl": 0.6, "La": 0.02}, "threshold_shift_V": -1.485, "largest_force_left_eV_per_angstrom": 0.063, "dopants": {"La": {"effective_coordination_number": 5.98, "oxygen_bond_angstrom": 2.427, "share_of_its_oxygens_on_Si": 0.36, "share_of_its_oxygens_on_Hf": 0.73}, "Tl": {"effective_coordination_number": 2.39, "oxygen_bond_angstrom": 2.477, "share_of_its_oxygens_on_Si": 0.42, "share_of_its_oxygens_on_Hf": 0.58}}, "Si_O_Si_bridges": 45, "oxygens_on_one_Si": 6, "O_O_bonds": 0}, "structure_from_the_learned_potentials": {"cell_angstrom": [10.5, 10.5, 29.0], "elements": "O Si O Si O O O Si Si Si Si O O O O O O O Si O O O O O O O O Si Si O O O Si Si Si Si O O O O O Si O Si Si O O Si O O O Si Si Si O O Si O O O O O O O O O O Si Si O O Si O O O O Hf O Hf O Hf O O O O O O O Hf O O O O Hf O Hf Hf Hf Hf Hf O O O O O O O O Hf Hf O O O O O O O O Hf Hf O O Hf O Hf O O Hf O Hf O Hf O O Hf O Hf O Hf Hf O Hf O O Tl Tl O Tl Tl Tl O Tl O O La La O O", "tags": "11100011011101111000110011011101001011001111000111100000000100000100000112211211111112122112122122112222121111211122211212222222211211212212112211111111111111", "positions_angstrom": [[9.096, 3.254, 11.412], [3.284, 2.379, 12.163], [7.196, 1.748, 10.292], [8.991, 2.382, 6.327], [5.299, 9.043, 7.226], [9.316, 6.219, 5.241], [2.304, 1.481, 13.041], [5.996, 2.879, 13.813], [4.609, 7.704, 7.809], [1.982, 5.028, 11.273], [7.584, 2.674, 11.508], [1.505, 0.083, 10.212], [9.418, 9.768, 7.588], [10.253, 1.029, 14.426], [6.881, 5.666, 9.506], [2.508, 6.5, 11.395], [4.338, 5.119, 9.552], [3.86, 3.095, 8.114], [1.38, 1.75, 6.686], [6.755, 5.609, 5.233], [2.824, 3.946, 12.173], [4.878, 7.61, 9.423], [10.026, 8.776, 5.24], [5.055, 3.831, 5.974], [6.543, 3.898, 11.329], [9.339, 0.76, 9.551], [8.08, 2.36, 7.681], [5.443, 6.179, 10.012], [9.459, 4.84, 11.399], [8.284, 5.595, 12.305], [10.437, 7.407, 7.438], [7.31, 2.151, 13.04], [5.292, 5.45, 5.907], [2.692, 6.386, 6.258], [2.66, 0.954, 9.431], [8.342, 5.941, 8.866], [5.683, 6.316, 11.65], [9.468, 5.425, 9.88], [0.071, 2.704, 6.599], [8.96, 0.892, 5.622], [1.938, 4.365, 9.752], [10.268, 10.106, 13.61], [0.452, 4.976, 11.958], [10.392, 10.332, 10.422], [9.948, 10.167, 6.09], [8.339, 5.241, 7.426], [8.464, 3.611, 5.408], [7.88, 1.243, 8.916], [10.036, 10.395, 11.983], [1.081, 9.19, 13.861], [4.732, 2.384, 12.937], [4.161, 2.634, 6.592], [5.199, 0.071, 7.741], [8.218, 5.172, 5.807], [0.951, 0.298, 6.088], [2.693, 2.35, 5.92], [10.4, 7.28, 5.808], [2.547, 5.174, 7.351], [3.906, 0.121, 8.719], [10.234, 8.796, 9.855], [8.208, 7.57, 8.707], [5.4, 6.366, 7.274], [3.919, 6.022, 5.224], [6.625, 0.3, 8.448], [1.715, 1.569, 8.249], [3.35, 1.862, 10.598], [4.995, 1.237, 6.615], [9.597, 8.398, 8.438], [3.162, 4.442, 8.679], [3.12, 7.67, 7.152], [1.366, 6.71, 5.406], [6.682, 5.195, 12.278], [2.385, 4.456, 17.986], [1.74, 9.754, 23.772], [1.741, 6.256, 23.776], [8.93, 9.411, 14.258], [3.837, 4.54, 19.613], [1.739, 2.754, 23.773], [6.472, 9.728, 18.292], [5.179, 7.996, 18.124], [3.894, 0.954, 19.63], [2.737, 6.23, 19.752], [2.764, 2.752, 19.897], [8.021, 6.221, 19.881], [2.458, 0.99, 18.049], [4.146, 4.506, 21.763], [5.281, 1.013, 18.157], [9.395, 4.512, 21.762], [2.891, 8.005, 23.348], [5.197, 4.474, 18.098], [7.682, 7.954, 18.212], [9.399, 8.004, 21.763], [2.241, 8.009, 18.031], [2.888, 1.004, 23.345], [6.666, 1.007, 21.959], [1.181, 6.158, 18.164], [0.305, 9.754, 22.243], [5.556, 6.256, 22.247], [3.815, 7.97, 19.602], [9.115, 8.073, 19.642], [9.392, 1.011, 21.76], [1.42, 4.506, 21.958], [9.432, 9.758, 23.711], [9.43, 2.758, 23.713], [10.161, 8.532, 17.954], [9.433, 6.256, 23.718], [10.396, 4.271, 18.128], [5.238, 9.752, 20.084], [1.24, 9.798, 18.485], [9.097, 4.478, 19.663], [6.67, 4.507, 21.957], [0.028, 6.334, 19.873], [0.043, 2.722, 20.133], [2.726, 9.733, 19.881], [4.142, 1.006, 21.762], [6.992, 6.256, 23.776], [4.182, 9.757, 23.72], [5.255, 6.226, 20.086], [6.481, 2.76, 18.51], [8.137, 1.006, 23.344], [0.03, 9.791, 20.133], [4.182, 6.253, 23.716], [8.142, 8.005, 23.347], [1.425, 8.005, 21.957], [2.888, 4.504, 23.347], [6.989, 2.758, 23.774], [6.672, 8.004, 21.959], [5.552, 2.757, 22.246], [6.991, 9.754, 23.773], [9.106, 1.055, 19.595], [7.804, 1.28, 17.897], [5.553, 9.755, 22.248], [7.96, 2.74, 19.971], [7.973, 9.864, 19.732], [0.303, 2.756, 22.244], [0.134, 6.348, 16.41], [8.14, 4.506, 23.346], [1.417, 1.005, 21.956], [1.301, 2.715, 18.519], [0.305, 6.257, 22.247], [5.267, 2.752, 20.116], [6.561, 6.222, 18.406], [4.147, 8.011, 21.766], [4.179, 2.755, 23.715], [1.103, 2.944, 14.478], [4.768, 5.684, 15.69], [6.193, 4.558, 13.708], [8.967, 4.428, 15.996], [3.163, 8.658, 11.748], [2.987, 10.452, 14.827], [10.484, 1.053, 18.094], [1.584, 6.79, 14.36], [7.049, 9.671, 16.348], [6.987, 6.272, 16.347], [8.058, 0.947, 15.48], [8.677, 7.861, 16.036], [6.132, 2.439, 15.325], [7.703, 4.413, 18.129]]}, "structure_after_r2SCAN": {"cell_angstrom": [10.5, 10.5, 29.0], "elements": "O Si O Si O O O Si Si Si Si O O O O O O O Si O O O O O O O O Si Si O O O Si Si Si Si O O O O O Si O Si Si O O Si O O O Si Si Si O O Si O O O O O O O O O O Si Si O O Si O O O O Hf O Hf O Hf O O O O O O O Hf O O O O Hf O Hf Hf Hf Hf Hf O O O O O O O O Hf Hf O O O O O O O O Hf Hf O O Hf O Hf O O Hf O Hf O Hf O O Hf O Hf O Hf Hf O Hf O O Tl Tl O Tl Tl Tl O Tl O O La La O O", "tags": "11100011011101111000110011011101001011001111000111100000000100000100000112211211111112122112122122112222121111211122211212222222211211212212112211111111111111", "positions_angstrom": [[9.041, 3.222, 11.494], [3.178, 2.435, 12.13], [7.227, 1.66, 10.34], [8.991, 2.382, 6.327], [5.299, 9.043, 7.226], [9.316, 6.219, 5.241], [2.125, 1.608, 12.975], [5.833, 2.897, 13.813], [4.609, 7.704, 7.809], [1.933, 5.068, 11.225], [7.529, 2.631, 11.546], [1.511, 0.056, 10.183], [9.418, 9.768, 7.588], [10.067, 1.131, 14.32], [6.87, 5.689, 9.493], [2.397, 6.562, 11.266], [4.334, 5.129, 9.534], [3.86, 3.095, 8.114], [1.38, 1.75, 6.686], [6.755, 5.609, 5.233], [2.837, 4.032, 12.11], [4.867, 7.627, 9.414], [10.026, 8.776, 5.24], [5.055, 3.831, 5.974], [6.523, 3.863, 11.254], [9.38, 0.802, 9.469], [8.08, 2.36, 7.681], [5.429, 6.197, 9.989], [9.412, 4.803, 11.406], [8.217, 5.582, 12.273], [10.437, 7.407, 7.438], [7.159, 2.144, 13.075], [5.292, 5.45, 5.907], [2.692, 6.386, 6.258], [2.657, 0.948, 9.427], [8.342, 5.941, 8.866], [5.639, 6.307, 11.62], [9.436, 5.366, 9.877], [0.071, 2.704, 6.599], [8.96, 0.892, 5.622], [1.917, 4.361, 9.721], [10.171, 10.214, 13.521], [0.413, 4.956, 11.931], [10.391, 10.364, 10.373], [9.948, 10.167, 6.09], [8.339, 5.241, 7.426], [8.464, 3.611, 5.408], [7.884, 1.242, 8.917], [9.963, 10.495, 11.896], [1.015, 9.368, 13.782], [4.611, 2.358, 12.922], [4.161, 2.634, 6.592], [5.199, 0.071, 7.741], [8.218, 5.172, 5.807], [0.951, 0.298, 6.088], [2.693, 2.35, 5.92], [10.4, 7.28, 5.808], [2.547, 5.174, 7.351], [3.906, 0.121, 8.719], [10.22, 8.812, 9.849], [8.208, 7.57, 8.707], [5.4, 6.366, 7.274], [3.919, 6.022, 5.224], [6.625, 0.3, 8.448], [1.715, 1.569, 8.249], [3.31, 1.887, 10.579], [4.995, 1.237, 6.615], [9.597, 8.398, 8.438], [3.162, 4.442, 8.679], [3.12, 7.67, 7.152], [1.366, 6.71, 5.406], [6.615, 5.156, 12.215], [1.584, 4.472, 17.441], [0.902, 9.795, 23.184], [0.903, 6.298, 23.188], [8.821, 9.461, 14.065], [3.04, 4.557, 19.029], [0.9, 2.795, 23.185], [5.697, 9.78, 17.719], [4.328, 8.069, 17.515], [3.08, 0.992, 19.035], [1.924, 6.265, 19.181], [1.932, 2.77, 19.332], [7.186, 6.251, 19.295], [1.596, 1.032, 17.442], [3.307, 4.548, 21.175], [4.398, 1.027, 17.506], [8.557, 4.553, 21.174], [2.053, 8.046, 22.76], [4.359, 4.516, 17.472], [6.834, 7.984, 17.655], [8.56, 8.045, 21.175], [1.398, 8.044, 17.458], [2.049, 1.046, 22.757], [5.828, 1.048, 21.371], [0.396, 6.174, 17.694], [-0.533, 9.796, 21.655], [4.718, 6.297, 21.659], [3.002, 8.022, 19.009], [8.273, 8.105, 19.072], [8.554, 1.052, 21.172], [0.582, 4.548, 21.37], [8.593, 9.8, 23.123], [8.591, 2.8, 23.125], [9.289, 8.634, 17.366], [8.595, 6.297, 23.13], [9.611, 4.338, 17.625], [4.418, 9.809, 19.487], [0.401, 9.825, 17.894], [8.222, 4.509, 19.093], [5.832, 4.549, 21.369], [-0.792, 6.405, 19.334], [-0.793, 2.719, 19.553], [1.899, 9.78, 19.273], [3.303, 1.047, 21.175], [6.154, 6.297, 23.188], [3.344, 9.798, 23.132], [4.421, 6.266, 19.481], [5.663, 2.788, 17.796], [7.299, 1.048, 22.756], [-0.784, 9.85, 19.543], [3.344, 6.295, 23.128], [7.303, 8.046, 22.759], [0.587, 8.047, 21.369], [2.05, 4.545, 22.759], [6.151, 2.799, 23.186], [5.834, 8.046, 21.371], [4.714, 2.798, 21.658], [6.153, 9.796, 23.185], [8.26, 1.073, 19.084], [6.917, 1.152, 17.507], [4.715, 9.796, 21.66], [7.12, 2.788, 19.343], [7.142, 9.849, 19.246], [-0.536, 2.798, 21.656], [-0.647, 6.412, 15.912], [7.301, 4.548, 22.758], [0.578, 1.047, 21.368], [0.482, 2.75, 17.97], [-0.534, 6.298, 21.659], [4.45, 2.793, 19.459], [5.722, 6.253, 17.798], [3.309, 8.053, 21.178], [3.341, 2.797, 23.127], [0.964, 3.02, 14.422], [3.971, 5.501, 15.091], [6.06, 4.537, 13.612], [8.56, 4.427, 15.444], [3.101, 8.664, 11.855], [3.01, 10.582, 14.894], [9.567, 1.112, 17.457], [1.09, 7.003, 14.26], [6.424, 9.742, 15.778], [6.049, 6.368, 15.766], [7.915, 0.917, 15.372], [7.833, 7.838, 15.489], [5.869, 2.542, 15.358], [6.899, 4.462, 17.502]]}, "run_times": ["melt and quench of 2 cells with the learned potential PET-MAD, 64 runs (158 atoms): 2,806 to 4,915 s each on 4 vCPUs (AMD EPYC, Intel Xeon).", "r²SCAN relaxation, 125 runs (158 atoms): 82 to 870 s each on 16 vCPUs (AMD EPYC, Intel Xeon).", "HSE06 single point, 4 runs (158 atoms): 416 to 994 s each on 16 vCPUs (AMD EPYC, Intel Xeon)."]}